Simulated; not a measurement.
{"formula": "SrUO2(TeO3)2", "space_group": "C2/m", "property": "spin–orbit splittings at the band edges", "method": {"name": "r²SCAN with spin–orbit coupling", "program": "dft", "known_error": "In our tests on 11 semiconductors with no atom heavier than tellurium, r²SCAN's split-off energies were typically 5% under the measured ones (in Carrier and Wei, arXiv:cond-mat/0403409), while its gaps are usually too narrow, and its spin splittings have had only one test against measurement (Sakano et al., arXiv:1205.3005)."}, "notes": ["The bands, and so the gap, were made self-consistent with spin–orbit coupling, with no atom moved.", "The crystal has an inversion, which with time reversal keeps every level twofold, so no band's spins are split.", "Coordinates of k are in the reciprocal axes of the conventional cell.", "The remaining notes are on the crystal's structure and ground state.", "Where empty 5f levels set the gap, that in r²SCAN+rVV10 can be far narrower than a hybrid functional's, and we haven't tested it against measurement.", "With spin–orbit coupling a gap in r²SCAN+rVV10 is usually too narrow, so it needn't be nearer the real one than the gap without."], "structure": {"cell": {"a": 13.088, "b": 5.752, "c": 5.46, "beta": 110.96}, "sites": [["Sr", "2a", 0, 0, 0], ["U", "2d", 0, 0.5, 0.5], ["Te", "4i", 0.2126, 0, 0.7227], ["O", "4i", 0.1772, 0, 0.3657], ["O", "4i", 0.4299, 0, 0.7342], ["O", "8j", 0.1109, 0.2274, 0.7534]], "relaxed_in": "r²SCAN+rVV10", "starting_structure": "a calculated one from the Alexandria database"}, "values": {"r²SCAN_gap_without_the_coupling_eV": 2.45, "r²SCAN_gap_with_the_coupling_eV": 2.25, "valence_top_at": "Γ", "conduction_bottom_at": "zone-boundary point k = (0, 0, 0.5)", "valence_spin_splitting_meV": 0, "valence_spin_splitting_coefficient_α_eV_Å": 0, "conduction_spin_splitting_meV": 0, "conduction_spin_splitting_coefficient_α_eV_Å": 0}, "ground_state": {"method": "r²SCAN+rVV10", "program": "dft", "energy_above_hull_meV_per_atom": 28, "magnetic_order": "none"}, "notes_on_the_results": {"notes": ["Without the coupling, neither edge is a threefold level that lies clear of the other bands, so no split-off energy is given."]}, "run_times": {"this_property": ["r²SCAN single point, 2 runs (12 atoms): 18 s (48 k-points) and 48 s (243 k-points) on 4 vCPUs (Intel Xeon).", "r²SCAN single point with band energies (12 atoms, 48 k-points, bands at 109 k-points): 5 s on 16 vCPUs (AMD EPYC).", "r²SCAN single point with band energies (12 atoms, 48 k-points, bands at 10 k-points): 19 s on 4 vCPUs (Intel Xeon).", "r²SCAN+SOC single point with band energies (12 atoms, 48 k-points, with a search for the band edges over many further k-points): 13 s on 16 vCPUs (AMD EPYC).", "Together these used 10 vCPU-minutes."]}}